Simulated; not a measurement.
{"material": "amorphous SiO₂/largely crystalline HfO₂ with an oxide layer of 75% Dy and 25% Ca", "family": "dipole layers between amorphous silica and largely crystalline hafnia", "design": {"dopant": "Ca", "codopant": "Dy", "share": 75}, "added_cations_1e14_per_cm2": {"Ca": 1.81, "Dy": 5.44}, "method": "Learned potentials made this structure. NEP89 quenched the two films, and PET-MAD relaxed them, and then, with every mass set to 25 u, melted the middle of the stack at 5000 K, held it at 3200 K for 4.5 ps, cooled it to 1400 K in 9 ps and then to 100 K, and relaxed it. r²SCAN in our DFT code at 500 eV (PAW, Γ point, dipole correction) then relaxed it for up to 12 steps, towards 0.12 eV/Å. Atoms tagged 0 stayed where the potentials put them, and those tagged 2 moved as one body. The undoped stacks' and crystalline oxides' values were calculated beforehand in our DFT code, with the same PAW files. A threshold shift is the vacuum step of a blank, which is the same stack with a layer of HfO₂, less this stack's. The learned potential is poor for open 4f shells, so it melted Y in place of Dy, and only the DFT relaxation tells the two apart. There Dy is trivalent, with its 4f electrons held in the core, so their levels are left out of the gap.", "check_against_measurements": "This method missed its check: for six elements, differences between mean shifts were 0.32 V off, where 0.25 was allowed and predicting no change gives 0.44. That supports a large change's direction, and not its size. The other quantities are unchecked. No measured shift was compared for Ca. Measured with Dy alone, in other stacks: about −0.25 V from a 1 nm cap, of which an unknown share reached the interface (Van Elshocht et al., Journal of Vacuum Science and Technology B 27, 209, 2009).", "limits": "There is no silicon channel, gate metal or fixed charge, and the layer was put at the interface by hand. The potentials have no explicit long-range electrostatics. PET-MAD's energies favour large dipoles more than r²SCAN's do, so it probably exaggerates differences between layers. The slab's free faces can set its gap. The melt's height is fixed by an assumed volume for each oxide, which the added thickness mostly repeats.", "note": "This is one small glass. Its step scatters from glass to glass by 0.6 to 1.2 V, depending on the layer, so only the mean of many is a prediction. A state's shares are as our DFT code divides it among the atoms, and another division would give other shares.", "caution": "Some of these results are doubtful; see the notes after them.", "zero_of_the_shifts": "The blank only adds HfO₂ to HfO₂, which should shift nothing, yet its vacuum step lies 0.26 ± 0.05 V from that of the stack with no layer, for an unknown cause. So the zero of these shifts is unsure by about that much, and those from the blank were mostly more negative than the measured ones.", "threshold_shift_of_all_cells_V": {"mean": -0.595, "standard_error": 0.078, "cells": 128, "mean_from_the_stack_with_no_layer": -0.33}, "r2SCAN": {"vacuum_step_hafnia_less_silica_eV": -1.009, "slab_gap_eV": 3.948, "highest_filled_state_shares": {"O": 0.94, "Si": 0.0, "Hf": 0.03, "Dy": 0.02, "Ca": 0.01}, "lowest_empty_state_shares": {"O": 0.41, "Si": 0.0, "Hf": 0.58, "Dy": 0.01, "Ca": 0.0}, "threshold_shift_V": -0.38, "largest_force_left_eV_per_angstrom": 0.066, "dopants": {"Ca": {"effective_coordination_number": 5.6, "oxygen_bond_angstrom": 2.387, "share_of_its_oxygens_on_Si": 0.33, "share_of_its_oxygens_on_Hf": 0.75}, "Dy": {"effective_coordination_number": 5.85, "oxygen_bond_angstrom": 2.311, "share_of_its_oxygens_on_Si": 0.37, "share_of_its_oxygens_on_Hf": 0.78}}, "Si_O_Si_bridges": 42, "oxygens_on_one_Si": 12, "O_O_bonds": 0}, "structure_from_the_learned_potentials": {"cell_angstrom": [10.5, 10.5, 29.0], "elements": "O O O Si O O Si Si O O O O O O Si O O Si Si O O O Si O O Si Si Si Si O O O Si Si O O O O O O O O O Si O Si O O O O O O Si Si Si O Si O Si O Si O O Si O Si Si O O O O O O O Hf O O O Hf O O O Hf O O O O Hf Hf Hf O Hf Hf Hf O Hf Hf O Hf O Hf Hf O O O Hf Hf O O O O O Hf O O O Hf O O O Hf Hf O Hf O Hf Hf O O O O O O O O O Hf O O O O O O O Dy O Dy Ca O Ca Dy O Dy O O O O O O Dy Dy O O", "tags": "0010101110110011100001100000111101010111100011001100110001111111000011002121222112111212221121211121112122122111121222122221211111122211222212121111111111111111111", "positions_angstrom": [[1.993, 1.491, 8.921], [4.124, 2.274, 7.524], [0.892, 10.009, 12.008], [9.264, 4.665, 6.0], [8.51, 9.185, 10.269], [5.684, 2.677, 5.493], [4.517, 10.036, 9.642], [2.152, 6.48, 12.731], [7.982, 1.152, 10.166], [8.797, 4.752, 7.554], [7.265, 8.346, 12.447], [1.068, 5.655, 9.512], [2.145, 7.383, 7.984], [10.11, 0.345, 8.676], [7.216, 5.557, 10.79], [10.374, 1.074, 14.077], [3.085, 3.696, 9.812], [0.971, 0.713, 7.914], [4.201, 2.12, 5.918], [4.209, 0.537, 5.556], [8.827, 8.846, 6.009], [3.758, 2.626, 12.51], [8.632, 10.469, 9.28], [0.707, 1.694, 6.631], [6.186, 9.282, 5.989], [2.077, 8.446, 6.751], [9.853, 7.606, 6.319], [4.667, 9.713, 6.377], [4.874, 1.578, 11.933], [4.904, 0.6, 13.272], [6.83, 4.57, 9.525], [7.142, 7.032, 10.153], [0.854, 7.152, 8.949], [9.576, 3.831, 10.972], [7.365, 2.613, 7.623], [2.884, 5.937, 14.061], [4.688, 10.034, 7.965], [3.058, 9.473, 10.171], [10.435, 1.722, 16.722], [0.808, 8.166, 10.203], [7.881, 0.501, 12.775], [10.065, 7.369, 7.946], [2.804, 2.816, 5.345], [7.881, 3.848, 8.541], [4.567, 0.985, 10.426], [7.792, 1.661, 11.714], [1.689, 9.894, 7.356], [1.978, 3.761, 7.622], [0.686, 3.792, 11.155], [6.48, 5.437, 12.176], [3.549, 8.567, 6.076], [7.71, 10.076, 8.013], [0.437, 10.117, 13.612], [1.897, 4.625, 10.452], [2.926, 2.761, 8.491], [8.186, 3.61, 5.327], [1.425, 3.113, 6.237], [5.755, 9.216, 10.303], [0.172, 2.251, 15.178], [9.821, 3.623, 14.993], [7.125, 8.506, 10.836], [8.892, 2.822, 12.017], [6.299, 2.36, 11.792], [1.852, 8.983, 11.155], [9.304, 6.249, 5.583], [7.235, 2.443, 6.001], [7.643, 9.903, 6.402], [7.726, 0.898, 5.71], [9.129, 3.372, 9.5], [2.739, 5.467, 11.564], [0.268, 4.088, 5.666], [0.856, 7.983, 5.768], [8.406, 4.734, 23.621], [2.003, 4.603, 19.366], [1.862, 2.981, 23.245], [9.327, 6.275, 15.068], [8.404, 1.235, 23.617], [0.391, 9.982, 21.86], [9.777, 8.232, 22.146], [2.084, 1.603, 19.218], [4.476, 4.804, 20.128], [0.389, 2.984, 21.858], [2.594, 8.951, 15.887], [7.503, 0.757, 15.922], [9.832, 4.834, 19.997], [3.114, 9.989, 21.662], [9.825, 7.876, 20.015], [1.863, 9.982, 23.247], [1.863, 6.481, 23.241], [7.114, 6.482, 23.249], [1.728, 2.771, 14.91], [3.494, 3.131, 19.542], [4.529, 8.234, 22.143], [9.502, 8.117, 16.161], [3.157, 8.234, 23.613], [5.962, 9.95, 19.591], [3.558, 6.559, 19.536], [2.184, 9.8, 17.657], [7.11, 2.981, 23.246], [6.536, 5.376, 16.375], [7.347, 3.1, 19.591], [0.473, 6.046, 18.878], [0.714, 1.233, 23.673], [0.371, 4.834, 17.264], [3.157, 4.731, 23.611], [9.777, 1.232, 22.146], [3.535, 1.938, 14.514], [5.966, 8.236, 23.673], [5.639, 2.981, 21.855], [4.379, 8.271, 15.557], [4.569, 1.152, 19.921], [4.633, 3.475, 15.084], [4.973, 4.273, 16.953], [3.116, 6.484, 21.657], [9.582, 9.621, 17.478], [5.641, 6.484, 21.859], [4.524, 1.231, 22.146], [0.716, 4.735, 23.671], [8.556, 2.991, 18.03], [8.365, 9.982, 21.662], [7.112, 9.982, 23.245], [9.775, 4.733, 22.146], [8.407, 8.232, 23.619], [3.52, 0.718, 17.899], [0.716, 8.23, 23.672], [8.122, 6.824, 19.612], [8.592, 0.872, 17.46], [5.69, 3.186, 18.48], [7.251, 0.902, 19.076], [8.868, 5.334, 11.207], [9.129, 6.694, 17.777], [8.364, 6.482, 21.663], [0.391, 6.482, 21.851], [5.965, 4.732, 23.67], [5.045, 9.854, 17.897], [1.069, 7.57, 16.026], [4.528, 4.732, 22.141], [5.963, 1.232, 23.672], [3.11, 2.978, 21.658], [3.156, 1.234, 23.621], [3.46, 2.852, 17.505], [8.361, 2.986, 21.661], [4.252, 6.038, 17.666], [5.643, 9.983, 21.853], [8.616, 4.74, 16.559], [7.544, 8.337, 15.624], [0.963, 5.352, 15.159], [4.646, 4.704, 13.049], [1.871, 7.416, 19.068], [0.645, 9.821, 19.391], [6.77, 10.021, 14.239], [4.559, 8.21, 20.055], [8.974, 6.993, 13.077], [6.939, 8.245, 18.95], [7.254, 5.057, 19.425], [9.862, 1.286, 19.927], [3.705, 0.559, 15.901], [0.572, 6.28, 12.99], [9.886, 8.929, 14.088], [5.864, 7.637, 16.894], [0.341, 2.88, 18.86], [2.523, 7.979, 12.25], [1.856, 9.987, 14.378]]}, "structure_after_r2SCAN": {"cell_angstrom": [10.5, 10.5, 29.0], "elements": "O O O Si O O Si Si O O O O O O Si O O Si Si O O O Si O O Si Si Si Si O O O Si Si O O O O O O O O O Si O Si O O O O O O Si Si Si O Si O Si O Si O O Si O Si Si O O O O O O O Hf O O O Hf O O O Hf O O O O Hf Hf Hf O Hf Hf Hf O Hf Hf O Hf O Hf Hf O O O Hf Hf O O O O O Hf O O O Hf O O O Hf Hf O Hf O Hf Hf O O O O O O O O O Hf O O O O O O O Dy O Dy Ca O Ca Dy O Dy O O O O O O Dy Dy O O", "tags": "0010101110110011100001100000111101010111100011001100110001111111000011002121222112111212221121211121112122122111121222122221211111122211222212121111111111111111111", "positions_angstrom": [[1.993, 1.491, 8.921], [4.124, 2.274, 7.524], [1.082, 10.064, 11.876], [9.264, 4.665, 6.0], [8.588, 9.187, 10.25], [5.684, 2.677, 5.493], [4.602, 10.017, 9.6], [2.236, 6.448, 12.604], [7.989, 1.143, 10.171], [8.797, 4.752, 7.554], [7.337, 8.34, 12.406], [1.025, 5.628, 9.452], [2.145, 7.383, 7.984], [10.11, 0.345, 8.676], [7.324, 5.584, 10.756], [10.485, 0.954, 13.877], [3.125, 3.707, 9.777], [0.971, 0.713, 7.914], [4.201, 2.12, 5.918], [4.209, 0.537, 5.556], [8.827, 8.846, 6.009], [3.768, 2.552, 12.325], [8.642, 10.477, 9.275], [0.707, 1.694, 6.631], [6.186, 9.282, 5.989], [2.077, 8.446, 6.751], [9.853, 7.606, 6.319], [4.667, 9.713, 6.377], [4.924, 1.56, 11.747], [4.945, 0.494, 12.988], [6.853, 4.583, 9.533], [7.22, 7.044, 10.098], [0.854, 7.152, 8.949], [9.628, 3.802, 10.925], [7.365, 2.613, 7.623], [3.048, 5.845, 13.863], [4.688, 10.034, 7.965], [3.177, 9.414, 10.124], [10.811, 1.437, 16.496], [0.882, 8.14, 10.209], [7.805, 0.54, 12.792], [10.065, 7.369, 7.946], [2.804, 2.816, 5.345], [7.881, 3.848, 8.541], [4.643, 1.019, 10.234], [7.799, 1.678, 11.714], [1.689, 9.894, 7.356], [1.978, 3.761, 7.622], [0.742, 3.753, 11.097], [6.66, 5.502, 12.183], [3.549, 8.567, 6.076], [7.71, 10.076, 8.013], [0.659, 10.047, 13.467], [1.91, 4.631, 10.374], [2.926, 2.761, 8.491], [8.186, 3.61, 5.327], [1.425, 3.113, 6.237], [5.845, 9.228, 10.275], [0.375, 2.072, 14.989], [9.979, 3.402, 14.877], [7.206, 8.509, 10.807], [8.921, 2.83, 11.993], [6.314, 2.421, 11.696], [1.975, 8.958, 11.096], [9.304, 6.249, 5.583], [7.235, 2.443, 6.001], [7.643, 9.903, 6.402], [7.726, 0.898, 5.71], [9.141, 3.339, 9.468], [2.822, 5.529, 11.372], [0.268, 4.088, 5.666], [0.856, 7.983, 5.768], [8.887, 4.37, 23.234], [2.493, 4.332, 19.05], [2.343, 2.618, 22.858], [9.644, 6.021, 14.942], [8.884, 0.871, 23.23], [0.871, 9.619, 21.473], [10.258, 7.868, 21.759], [2.545, 1.28, 18.832], [5.0, 4.453, 19.733], [0.869, 2.62, 21.471], [2.986, 8.708, 15.434], [7.827, 0.319, 15.85], [10.298, 4.467, 19.657], [3.594, 9.626, 21.275], [10.295, 7.526, 19.668], [2.343, 9.619, 22.86], [2.344, 6.117, 22.854], [7.594, 6.118, 22.862], [1.898, 2.646, 14.68], [3.924, 2.816, 19.154], [5.009, 7.87, 21.757], [9.904, 7.896, 15.898], [3.638, 7.87, 23.226], [6.378, 9.62, 19.234], [3.997, 6.205, 19.164], [2.686, 9.473, 17.223], [7.59, 2.618, 22.859], [6.876, 5.144, 15.983], [7.666, 2.794, 19.24], [0.911, 5.776, 18.618], [1.194, 0.869, 23.286], [0.773, 4.564, 17.016], [3.638, 4.368, 23.225], [10.257, 0.869, 21.759], [3.683, 1.763, 14.28], [6.446, 7.872, 23.287], [6.119, 2.617, 21.469], [4.865, 8.17, 15.096], [5.026, 0.833, 19.542], [4.846, 3.315, 14.724], [5.331, 4.03, 16.546], [3.596, 6.12, 21.271], [10.033, 9.312, 17.271], [6.122, 6.12, 21.472], [5.005, 0.868, 21.759], [1.196, 4.371, 23.284], [8.975, 2.644, 17.794], [8.845, 9.619, 21.276], [7.592, 9.619, 22.859], [10.255, 4.369, 21.759], [8.888, 7.869, 23.232], [3.99, 0.411, 17.513], [1.196, 7.866, 23.285], [8.536, 6.559, 19.254], [9.024, 0.544, 17.294], [6.109, 2.886, 18.025], [7.665, 0.631, 18.879], [8.964, 5.327, 11.126], [9.585, 6.457, 17.504], [8.844, 6.119, 21.276], [0.872, 6.118, 21.465], [6.445, 4.368, 23.284], [5.494, 9.531, 17.529], [1.436, 7.39, 15.681], [5.008, 4.368, 21.755], [6.443, 0.868, 23.285], [3.59, 2.614, 21.272], [3.636, 0.87, 23.234], [3.853, 2.565, 17.118], [8.841, 2.622, 21.275], [4.626, 5.79, 17.259], [6.124, 9.62, 21.466], [8.913, 4.519, 16.485], [7.928, 7.993, 15.202], [1.164, 5.074, 14.899], [4.762, 4.604, 12.792], [2.341, 7.13, 18.736], [1.163, 9.49, 19.024], [6.746, 9.83, 14.168], [5.057, 7.832, 19.669], [8.975, 6.894, 13.09], [7.42, 7.992, 18.531], [7.774, 4.778, 18.846], [10.355, 0.885, 19.548], [4.25, 0.331, 15.536], [0.668, 6.193, 12.819], [10.219, 8.777, 13.902], [6.245, 7.359, 16.506], [0.759, 2.579, 18.554], [2.606, 7.987, 12.251], [2.099, 10.048, 14.247]]}, "notes_on_the_results": {"known_limit": "Where our DFT code holds a lanthanide's 4f shell in the core, it uses pslibrary's PAW files with an added f projector. That projector was set by agreement with VASP, so a repeat in VASP isn't wholly independent. "}, "run_times": ["melt and quench of 2 cells with the learned potential PET-MAD, 64 runs (163 atoms): 2,611 to 8,496 s each on 4 vCPUs (AMD EPYC, Intel Xeon).", "r²SCAN relaxation in our DFT code, 128 runs (163 atoms): 133 to 1,072 s each on 16 vCPUs (AMD EPYC, Intel Xeon).", "HSE06 single point in our DFT code, 4 runs (163 atoms): 507 to 1,267 s each on 16 vCPUs (AMD EPYC, Intel Xeon)."]}